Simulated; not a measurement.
{"formula": "Sr3Ge2N2", "space_group": "P2_1/m", "property": "surface energy and work function", "of": {"face": "(2 0 -1)", "termination": "Sr, with Sr at 0.27 Å and Ge at 0.92 Å beneath it as cut"}, "method": {"name": "r²SCAN on a slab", "program": "dft", "known_error": "In our r²SCAN tests, work functions were 0.2 eV too low on average and up to 0.7 (37 faces of 16 crystals), and five elements' mean surface energies within 21% of measurement; compounds' are untested."}, "notes": ["Those differ slightly, which adds to the error of any difference between the runs, and can by itself fail a check.", "The surface stress is rough: in our test on one face of a metal, it went from 0.8 to 1.9 N/m with the mesh and the thickness.", "The cut breaks 11.5 Sr–Ge (3.26 to 3.54 Å) and 2.9 Sr–N (2.55 Å) bonds per nm², for the two new faces together.", "The slab is bare and stoichiometric. A learned potential (PET-OMat) chose its cut and starting positions, from which r²SCAN relaxed it. A reconstruction may have been missed, and no other thickness was tried."], "structure": {"cell": {"a": 9.041, "b": 3.884, "c": 9.636, "beta": 112.44}, "sites": [["Sr", "2e", 0.0197, 0.25, 0.1702], ["Sr", "2e", 0.6194, 0.25, 0.8537], ["Sr", "2e", 0.8169, 0.25, 0.4433], ["Ge", "2e", 0.2568, 0.25, 0.8482], ["Ge", "2e", 0.4158, 0.25, 0.4437], ["N", "2e", 0.0694, 0.25, 0.6741], ["N", "2e", 0.1842, 0.25, 0.0067]], "relaxed_in": "r²SCAN", "starting_structure": "a measured one from the Crystallography Open Database", "slab": {"atoms": 42, "thickness_A": 13.5, "surface_cell": {"a": 3.88, "b": 17.89, "gamma": 90.0}}}, "values": {"surface_energy_J_per_m2": 0.72, "work_function_eV": 2.86, "tensile_surface_stress_averaged_over_directions_N_per_m": 0.3, "outer_atoms_move_out_from_slab_middle_A": {"Sr": -0.06}}, "ground_state": {"method": "r²SCAN", "program": "dft", "energy_above_hull_meV_per_atom": 0, "magnetic_order": "none"}, "run_times": {"this_property": ["The learned potential PET-OMat, first guess at the structure, which DFT may not use (14 atoms): 15 s on 4 vCPUs (AMD EPYC).", "The learned potential PET-OMat, screening and relaxations of candidate slabs, 3 runs (at most 112 atoms): from 95 s (1 face) to 8.8 min (15 faces) on 16 vCPUs (AMD EPYC), summing to 12 min.", "r²SCAN relaxation in a fixed cell, 3 runs (cell with vacuum): from 55 s (28 atoms, 40 k-points, 7 steps) to 90 s (56 atoms, 20 k-points, 6 steps) on 16 vCPUs (AMD EPYC), summing to 3.6 min.", "r²SCAN single point, 5 runs: from 29 s (14 atoms, 672 k-points) to 1.8 min (56 atoms, 42 k-points, cell with vacuum) on 16 vCPUs (AMD EPYC), summing to 4.8 min.", "r²SCAN single point (28 atoms, 84 k-points, cell with vacuum): 72 s on 16 vCPUs (AMD EPYC).", "Together these used 5.8 vCPU-hours.", "These runs were for 3 cuts of its faces together."]}}